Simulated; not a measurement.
{"formula": "BaAgP", "space_group": "P2_13", "property": "effective masses", "method": {"name": "r²SCAN+rVV10 without spin–orbit coupling or phonons, as the bare bands' conductivity masses, averaged over each edge's carriers at 300 K", "program": "The DFT code and BoltzTraP2 26.3.1", "known_error": "In our tests against HSE06 with spin–orbit coupling, r²SCAN's mean masses were 8% off for the electrons of 12 semiconductors and 13% off for the holes of nine, which were mostly too light."}, "notes": ["The distance to the next band is the least at one k-point, among the states within 0.1 eV of the edge.", "Spin–orbit coupling splits a degenerate valence top, and in our tests on nine cubic crystals made the holes' density-of-states mass 1.8 times lighter.", "Coordinates of k are in the reciprocal axes of the conventional cell."], "caution": "The crystal's structure or ground state is in some doubt; see the notes after the results.", "structure": {"cell": {"a": 6.825}, "sites": [["Ba", "4a", 0.0864, 0.0864, 0.0864], ["Ag", "4a", 0.3992, 0.3992, 0.3992], ["P", "4a", 0.8116, 0.8116, 0.8116]], "relaxed_in": "r²SCAN+rVV10", "starting_structure": "a calculated one from the Alexandria database"}, "values": {"electron_mass_mₑ": 0.61, "electron_density_of_states_mass_mₑ": 2.0, "effective_density_of_conduction_states_at_300_K_per_cm3": 7.3e+19, "conduction_bottom_at": "near k = (0.47, 0, 0)", "distance_to_the_next_conduction_band_eV": 0.0, "hole_mass_mₑ": 0.94, "hole_density_of_states_mass_mₑ": 4.6, "effective_density_of_valence_states_at_300_K_per_cm3": 2.5e+20, "valence_top_at": "M", "distance_to_the_next_valence_band_eV": 0.0}, "ground_state": {"method": "r²SCAN+rVV10", "program": "dft", "energy_above_hull_meV_per_atom": 58, "magnetic_order": "none"}, "notes_on_the_results": {"notes": ["Two bands meet at the valence top, to within 5 meV.", "The remaining notes are on the crystal's structure and ground state.", "The crystal lies 58 meV per atom above another structure of this formula, a measured one (COD 7209317) in space group P6_3/mmc.", "At its size, the gap in r²SCAN+rVV10 is typically 20 to 40% too narrow, by our tests, and can be under half the real one."]}, "run_times": {"this_property": ["r²SCAN+rVV10 single point with band energies, 2 runs (12 atoms, 32 k-points): 15 s (bands at 1 k-point) and 20 s (bands at 22 k-points) on 4 vCPUs (Intel Xeon).", "r²SCAN+rVV10 single point with band energies, 5 runs (12 atoms, 32 k-points): from 15 s (bands at 252 k-points) to 56 s (bands at 320 k-points) on 16 vCPUs, summing to 2.5 min.", "BoltzTraP2, band interpolation and Boltzmann transport (12 atoms, 6 bands, 621 irreducible k-points): 19 s on 4 vCPUs (AMD EPYC).", "Together these used 44 vCPU-minutes."]}}